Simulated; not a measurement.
{"formula": "Cu3OF5", "space_group": "Pc", "property": "relaxed structure and formation energy", "method": {"name": "r²SCAN", "program": "dft", "known_error": "On oxides and halides in our tests, it missed measured formation enthalpies by 0.07 eV per atom and volumes by 1% on average. Its competing phases and elements may have used any of our builds. Put on one zero, their energies agreed within 0.13 meV per atom in nine of ten, but about one magnetic run in fifty ended in another state."}, "notes": ["A learned potential took the relaxation's first steps, and DFT finished it. No distortion of lower symmetry was looked for, except any that an order of spins or orbitals brings, so the crystal may be unstable against one.", "The hull is built from a list of measured and predicted phases of these elements, in the same method. Most of those were relaxed by a learned potential and then loosely by DFT, which in a few left the potential's cell as it was.", "In our tests the cohesive energies of 22 transition metals missed by 0.4 eV per atom on average, and a compound carries its elements' errors in proportion.", "A label such as Cu1 counts that element's sites, in the structure's order.", "The formation energy is relative to fcc Cu, O₂ molecules and F₂ molecules.", "r²SCAN can choose the wrong magnetic order, or give one to a crystal that really has none."], "caution": "Some of these results are doubtful; see the notes after them.", "structure": {"cell": {"a": 4.504, "b": 4.574, "c": 10.171, "beta": 111.66}, "sites": [["Cu", "2a", 0, 0.2186, 0], ["Cu", "2a", 0.3042, 0.2524, 0.3407], ["Cu", "2a", 0.6224, 0.2498, 0.657], ["O", "2a", 0.2662, 0.0883, 0.4983], ["F", "2a", 0.0146, 0.4202, 0.834], ["F", "2a", 0.3692, 0.4391, 0.1835], ["F", "2a", 0.5725, 0.0525, 0.8144], ["F", "2a", 0.7179, 0.4751, 0.5161], ["F", "2a", 0.9189, 0.0408, 0.155]], "relaxed_in": "r²SCAN", "before_relaxation": {"source": "a calculated one from the Materials Project", "space_group": "Pc", "cell": {"a": 4.592, "b": 4.596, "c": 10.312, "beta": 111.75}, "sites": [["Cu", "2a", 0, 0.217, 0], ["Cu", "2a", 0.2951, 0.2459, 0.342], ["Cu", "2a", 0.6188, 0.249, 0.6585], ["O", "2a", 0.2837, 0.0741, 0.5009], ["F", "2a", 0.008, 0.4299, 0.8361], ["F", "2a", 0.3572, 0.4434, 0.1882], ["F", "2a", 0.5775, 0.0401, 0.8214], ["F", "2a", 0.7131, 0.4855, 0.5143], ["F", "2a", 0.9319, 0.0335, 0.1556]]}}, "values": {"formation_energy_eV_per_atom": -1.544, "energy_above_hull_meV_per_atom": 73, "cohesive_energy_eV_per_atom": 3.65, "band_gap_eV": 0.38, "gap_is_direct": false, "least_direct_gap_eV": 0.47, "density_g_per_cm3": 5.14, "volume_Å3_per_atom": 10.82, "magnetic_order": "antiferromagnetic", "kind_of_order_is_decided_in_this_method": true, "net_moment_μB_per_formula_unit": 0.0, "dimensions_of_bonding": 3, "is_polar": true, "nearest_neighbours_Å": {"Cu–O": 1.83, "Cu–F": 1.89}, "neighbours": {"Cu1 and Cu2": "1 O at 1.83 to 1.85 Å and 5 F (3 at 1.92 to 1.97 and 2 at 2.23 to 2.29 Å) [CuOF₅ octahedron, uneven bonds, angles 74 to 105°]", "Cu3": "5 F at 1.89 to 2.15 Å and 1 O at 1.95 Å [CuF₅O octahedron, uneven bonds, angles 78 to 101°]", "O": "3 Cu (1 at 1.83, 1 at 1.85 and 1 at 1.95 Å)", "F1": "3 Cu (1 at 1.95, 1 at 1.97 and 1 at 2.15 Å)", "F2, F3 and F5": "3 Cu (2 at 1.89 to 1.93 and 1 at 2.23 to 2.27 Å, the nearest two 131 to 137° apart)", "F4": "3 Cu (2 at 1.94 and 1 at 2.29 Å, the nearest two 141° apart)"}, "shortest_distances_of_other_pairs_Å": {"Cu–Cu": 3.0}, "lowest_mixture_of_other_formulas": [{"formula": "CuF2", "space_group": "P2_1/c", "share_of_atoms": 0.667, "formation_energy_eV_per_atom": -1.833, "structure_is_from": "the Materials Project"}, {"formula": "Cu2OF2", "space_group": "C2/c", "share_of_atoms": 0.278, "formation_energy_eV_per_atom": -1.414, "structure_is_from": "our own calculations"}, {"formula": "O2", "space_group": "C2/m", "share_of_atoms": 0.056, "formation_energy_eV_per_atom": -0.028, "structure_is_from": "the Materials Project"}], "energy_above_that_mixture_meV_per_atom": 73}, "notes_on_the_results": {"notes": ["Through its 1 O and 5 F, each Cu shares edges with 2 Cu, and corners with 8 Cu (Cu–O/F–Cu 121 to 141°).", "Another structure of this formula, one from the Materials Project in space group P-1, lies 1 meV per atom below the crystal, which counts as a tie, and its volume is about 3% larger.", "The band gap is indirect, from the zone-boundary point k = (0, 0.5, 0.5) to the zone-boundary point k = (0.5, 0.5, −0.5). The least direct gap lies at a point near k = (0.37, 0.39, −0.66). Here k is in the reciprocal axes of the conventional cell.", "Without a U, the gap in r²SCAN of a compound with moments on an open d shell can be several times too narrow."]}, "run_times": {"relaxation_and_ground_state": ["The learned potential PET-MAD, first guess at the structure, which DFT may not use (18 atoms): 11 s on 4 vCPUs (Intel Xeon).", "r²SCAN single point, 2 runs (18 atoms): 39 s (144 k-points, light settings) and 41 s (48 k-points, spin-polarised) on 4 vCPUs (Intel Xeon).", "r²SCAN single point, 33 runs (spin-polarised): from 16 s (18 atoms, 144 k-points, light settings) to 2.3 min (36 atoms, 224 k-points) on 16 vCPUs, summing to 22 min.", "r²SCAN relaxation, 11 runs: from 30 s (18 atoms, 100 k-points, spin-polarised, 6 steps) to 2.3 min (36 atoms, 96 k-points, spin-polarised, 8 steps) on 16 vCPUs, summing to 14 min.", "r²SCAN single point with band energies, 3 runs (18 atoms, 448 k-points, spin-polarised): from 1.8 min (bands at 30 k-points) to 3.4 min (bands at 320 k-points) on 16 vCPUs (Intel Xeon), summing to 7.2 min.", "Together these used 12 vCPU-hours."]}}